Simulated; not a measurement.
{"formula": "BaPt2In2", "space_group": "C2/c", "property": "electric field gradients and quadrupole couplings", "method": {"name": "r²SCAN", "program": "dft", "known_error": "These runs use's own PAW data, which differ from the ground state's."}, "notes": ["The gradients are for atoms at rest. Vzz is the tensor's principal value of largest size. A coupling is the size of eQVzz/h, for the isotope's tabulated quadrupole moment Q (Stone, IAEA, INDC(NDS)-0833, 2021).", "Spin–orbit coupling is left out, which can move the gradients at and beside Pt and In. In our tests it moved some heavy elements' by next to nothing, and Bi's in Bi₂Se₃ by over half.", "We haven't compared a gradient at Pt with measurement, so the known error doesn't cover it."], "caution": "Some of these results are doubtful; see the notes after them.", "values": {"sites": {"Ba": {"Vzz_1e21_V_per_m2": -12.9, "asymmetry": 0.82, "isotope": "137Ba", "quadrupole_coupling_size_MHz": 73.8, "highest_NQR_line_MHz": 40.9}, "Pt": {"Vzz_1e21_V_per_m2": 24.3, "asymmetry": 0.14, "Vzz_axis": "at 76° to its shortest bond (to In)"}, "In": {"Vzz_1e21_V_per_m2": 19.6, "asymmetry": 0.76, "isotope": "115In", "quadrupole_coupling_size_MHz": 366, "highest_NQR_line_MHz": 58.1}}}, "structure": {"cell": {"a": 12.511, "b": 6.193, "c": 8.335, "beta": 127}, "sites": [["Ba", "4e", 0, 0.137, 0.25], ["Pt", "8f", 0.0784, 0.3683, 0.9643], ["In", "8f", 0.2004, 0.3619, 0.7818]], "relaxed_in": "r²SCAN", "starting_structure": "a guess, made by putting other elements into another crystal's structure, and relaxing or resizing it with learned potentials"}, "ground_state": {"method": "r²SCAN", "program": "dft", "energy_above_hull_meV_per_atom": 9, "magnetic_order": "none"}, "notes_on_the_results": {"notes": ["Among the atoms of Pt, Vzz lies along 2 different directions.", "By Löwdin's projections in the DFT code, Pt's d orbitals hold 9.13 electrons, and dxy + dx²−y² − (dxz + dyz)/2 − dz² is −0.09, with z along the axis of Vzz. These counts move charge from anions to cations, so they compare only between sites with like neighbours, and to about 0.03 electron. A positive imbalance makes Vzz more positive, but uneven p orbitals, which aren't counted, often outweigh it.", "The gradient at Pt is what is left of large parts that cancel.", "At Ba and In, a coarser mesh of k-points may change the gradient by up to a quarter, or by 0.04 × 10²¹ V/m² where it is small.", "Where the asymmetry is near 1, Vzz's sign and axis say little.", "The remaining notes are on the crystal's structure and ground state.", "Another structure of this formula, one from the Materials Project in space group I4/mmm, lies 7 meV per atom below the crystal."]}, "run_times": {"this_property": ["r²SCAN single point with electric field gradients (10 atoms, 1,512 k-points): 30 s on 16 vCPUs (Intel Xeon).", "r²SCAN single point with electric field gradients on a coarser k-mesh as a check (10 atoms, 720 k-points): 2.4 min on 4 vCPUs (Intel Xeon).", "r²SCAN single point (10 atoms, 320 k-points): 17 s on 16 vCPUs (AMD EPYC).", "Together these used 22 vCPU-minutes."]}}